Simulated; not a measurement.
{"formula": "Sc3Rh2Al9", "space_group": "Immm", "property": "Bader charges", "method": {"name": "r²SCAN, with Bader's analysis of the density", "program": "our DFT code", "known_error": "In our tests on over 100 crystals, our DFT code's and VASP's mean charges of an element differed by 0.01 e in the median, and by about 0.3 e at most, in perchlorates, where our DFT code's match a calculation with all the electrons."}, "notes": ["Sites are numbered by element in the order of the structure's list, and are given only where an element's atoms differ by 0.05 e or more.", "A Bader charge is not an oxidation state: in a salt it's usually smaller, and in an alloy it also counts how the atoms share the space.", "Our own script averages the atoms' charges, and gives any maximum of the density on a bond between two like atoms of a non-metal or metalloid to those atoms.", "Electrons between the atoms, as in an electride, count as an atom's unless the density has a maximum there."], "structure": {"cell": {"a": 4.191, "b": 9.518, "c": 11.822}, "sites": [["Sc", "2a", 0, 0, 0], ["Sc", "4i", 0, 0, 0.2911], ["Rh", "4h", 0, 0.1678, 0.5], ["Al", "2d", 0.5, 0, 0.5], ["Al", "8l", 0, 0.2866, 0.1358], ["Al", "8l", 0, 0.3651, 0.357]], "relaxed_in": "r²SCAN", "starting_structure": "a calculated one from the Alexandria database"}, "values": {"mean_charges_e": {"Sc": 1.48, "Rh": -3.22, "Al": 0.22}, "charges_of_unlike_sites_e": {"Sc1": 1.41, "Sc2": 1.52, "Al1": 1.27, "Al2": 0.35, "Al3": -0.17}, "mean_basin_volumes_Å3": {"Sc": 12.0, "Rh": 29.4, "Al": 15.7}}, "ground_state": {"method": "r²SCAN", "program": "our DFT code", "energy_above_hull_meV_per_atom": 84, "magnetic_order": "none"}, "run_times": {"this_property": ["Our DFT code, r²SCAN single point with Bader charges (14 atoms, 432 k-points): 19 s on 16 vCPUs (AMD EPYC)."]}}